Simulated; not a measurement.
{"formula": "Cd2GeO4", "space_group": "Pnma", "property": "the gap and the moments in a hybrid functional", "method": {"name": "a hybrid functional, starting from the crystal as relaxed in r²SCAN", "program": "dft", "settings": {"hybrid": "PBE0"}, "run_in": "PBE0", "as_run": ["The DFT code calculated the crystal as relaxed in r²SCAN, with no atom moved, in PBE0, which has 25% exact exchange at every range, with the rest of exchange and correlation from PBE."], "in_general": "Bands and any moments are made self-consistent in the hybrid from the ground state's magnetic order, with atoms held and without spin–orbit coupling. The less a crystal screens, the more exact exchange it needs. In our tests against 125 nonmagnetic solids' measured gaps, HSE06 was mostly nearer where PBE0 gave under 5 eV, which averaged 0.5 too wide. PBE0 was nearer above. Beyond 6.5 eV both fell short. The DFT code gives the levels and the moments, and our own scripts find the band edges among them."}, "notes": ["The DFT code calculated the crystal as relaxed in r²SCAN, with no atom moved, in PBE0, which has 25% exact exchange at every range, with the rest of exchange and correlation from PBE."], "values": {"band_gap_by_PBE0_in_eV": 3.52}, "structure": {"cell": {"a": 11.179, "b": 6.597, "c": 5.22}, "sites": [["Cd", "4a", 0, 0, 0], ["Cd", "4c", 0.2197, 0.25, 0.4883], ["Ge", "4c", 0.4017, 0.25, 0.933], ["O", "4c", 0.0471, 0.25, 0.7105], ["O", "4c", 0.4038, 0.25, 0.2668], ["O", "8d", 0.1652, 0.539, 0.2801]], "relaxed_in": "r²SCAN", "starting_structure": "a measured one from the Crystallography Open Database"}, "notes_on_the_results": {"notes": ["Band gap (PBE0): 3.52 eV, direct, at Γ. r²SCAN's own gap is 1.75 eV, and direct."]}, "run_times": {"this_calculation": ["PBE0 single point with band energies (28 atoms, 30 k-points, bands at 7 k-points): 50 s on 16 vCPUs (AMD EPYC)."]}}